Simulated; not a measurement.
{"formula": "Ca2MnGaS5", "space_group": "Cmc2_1", "property": "altermagnetism and spin splitting", "method": {"name": "r²SCAN", "program": "dft", "known_error": "Its classing of a given order agreed with a second analysis for all 137 antiferromagnets in our tests, so it is as sure as the calculated order and structure."}, "notes": ["These values belong to the calculated collinear order, which may well not be the real one, and another order would have others.", "The remaining notes are on the crystal's structure and ground state.", "r²SCAN can choose the wrong magnetic order, or give one to a crystal that really has none."], "caution": "The crystal's structure or ground state is in some doubt; see the notes after the results.", "structure": {"cell": {"a": 3.682, "b": 17.258, "c": 11.84}, "sites": [["Ca", "4a", 0, 0.1012, 0], ["Ca", "4a", 0, 0.1214, 0.3445], ["Mn", "4a", 0, 0.2275, 0.6116], ["Ga", "4a", 0, 0.4301, 0.2042], ["S", "4a", 0, 0.054, 0.5923], ["S", "4a", 0, 0.2713, 0.977], ["S", "4a", 0, 0.2986, 0.2399], ["S", "4a", 0, 0.365, 0.6639], ["S", "4a", 0, 0.4891, 0.3711]], "relaxed_in": "r²SCAN", "starting_structure": "a calculated one from the Alexandria database"}, "values": {"is_altermagnet": false, "largest_spin_moment_within_a_sphere_μB": 3.72, "best_other_order_less_best_altermagnet_meV_per_magnetic_atom": -21}, "ground_state": {"method": "r²SCAN", "program": "dft", "energy_above_hull_meV_per_atom": 70, "magnetic_order": "antiferromagnetic"}, "notes_on_the_results": {"notes": ["In the calculated order, spins are opposed in all of the Mn–Mn pairs at 3.68 Å. The real crystal's pattern can be another.", "It isn't an altermagnet, since a translation takes one spin's atoms to the other's, which makes the two spins' bands the same at every k-point. Of the orders that were searched, the best altermagnet lies 21 meV per Mn higher. That compares the best order of each sort on the structure and k-points of the search's rougher runs, and so leaves out what each gains by relaxing.", "The remaining notes are on the crystal's structure and ground state.", "Calculated moments can open a gap as narrow as this crystal's in one that is really a metal, as r²SCAN's do in TaSe₂, though a real gap may also be wider."]}}